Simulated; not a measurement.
{"formula": "Ca6PdIn3", "space_group": "P2_1/m", "property": "Bader charges", "method": {"name": "r²SCAN, with Bader's analysis of the density", "program": "our DFT code", "known_error": "In our tests on over 100 crystals, our DFT code's and VASP's mean charges of an element differed by 0.01 e in the median, and by about 0.3 e at most, in perchlorates, where our DFT code's match a calculation with all the electrons."}, "notes": ["Sites are numbered by element in the order of the structure's list, and are given only where an element's atoms differ by 0.05 e or more.", "A Bader charge is not an oxidation state: in a salt it's usually smaller, and in an alloy it also counts how the atoms share the space.", "Our own script averages the atoms' charges, and gives any maximum of the density on a bond between two like atoms of a non-metal or metalloid to those atoms.", "Electrons between the atoms, as in an electride, count as an atom's unless the density has a maximum there."], "structure": {"cell": {"a": 9.411, "b": 5.347, "c": 12.311, "beta": 111.34}, "sites": [["Ca", "2e", 0.0222, 0.25, 0.4204], ["Ca", "2e", 0.266, 0.25, 0.999], ["Ca", "2e", 0.3688, 0.25, 0.3616], ["Ca", "2e", 0.378, 0.25, 0.6552], ["Ca", "2e", 0.6537, 0.25, 0.164], ["Ca", "2e", 0.8148, 0.25, 0.8453], ["Pd", "2e", 0.5372, 0.25, 0.9089], ["In", "2e", 0.0692, 0.25, 0.7222], ["In", "2e", 0.7354, 0.25, 0.5253], ["In", "2e", 0.9876, 0.25, 0.1375]], "relaxed_in": "r²SCAN", "starting_structure": "a calculated one from the Alexandria database"}, "values": {"mean_charges_e": {"Ca": 1.26, "Pd": -2.23, "In": -1.78}, "charges_of_unlike_sites_e": {"Ca1": 1.25, "Ca2": 1.3, "Ca3": 1.22, "Ca4": 1.24, "Ca5": 1.28, "Ca6": 1.27, "In1": -1.33, "In2": -2.36, "In3": -1.64}, "mean_basin_volumes_Å3": {"Ca": 16.9, "Pd": 44.6, "In": 47.5}}, "ground_state": {"method": "r²SCAN", "program": "our DFT code", "energy_above_hull_meV_per_atom": 53, "magnetic_order": "none"}, "run_times": {"this_property": ["Our DFT code, r²SCAN single point with Bader charges (20 atoms, 160 k-points): 35 s on 16 vCPUs (Intel Xeon)."]}}